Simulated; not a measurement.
{"formula": "MnVO4", "space_group": "Pc", "property": "Bader charges", "method": {"name": "r²SCAN+U (U = 1.7 eV on Mn and 1 eV on V), with Bader's analysis of the density", "program": "our DFT code", "known_error": "In our tests on over 100 crystals, our DFT code's and VASP's mean charges of an element differed by 0.01 e in the median, and by about 0.3 e at most, in perchlorates, where our DFT code's match a calculation with all the electrons."}, "notes": ["Sites are numbered by element in the order of the structure's list, and are given only where an element's atoms differ by 0.05 e or more.", "A Bader charge is not an oxidation state: in a salt it's usually smaller, and in an alloy it also counts how the atoms share the space.", "Our own script averages the atoms' charges, and gives any maximum of the density on a bond between two like atoms of a non-metal or metalloid to those atoms.", "The remaining notes are on the crystal's structure and ground state.", "In our tests on oxides, the gap in r²SCAN with a U missed measured ones by 0.5 eV on average, and was about as often too wide as too narrow.", "r²SCAN+U can choose the wrong magnetic order, or give one to a crystal that really has none.", "With a U, an order of the d orbitals can distort a crystal far more than it really does."], "caution": "The crystal's structure or ground state is in some doubt; see the notes after the results.", "structure": {"cell": {"a": 4.818, "b": 4.45, "c": 5.654, "beta": 93.32}, "sites": [["Mn", "2a", 0, 0.243, 0], ["V", "2a", 0.4967, 0.2454, 0.6546], ["O", "2a", 0.1894, 0.0238, 0.7176], ["O", "2a", 0.3381, 0.4908, 0.971], ["O", "2a", 0.6563, 0.0019, 0.9714], ["O", "2a", 0.8077, 0.4576, 0.7517]], "relaxed_in": "r²SCAN+U (U = 1.7 eV on Mn and 1 eV on V)", "starting_structure": "a calculated one from the Alexandria database"}, "values": {"mean_charges_e": {"Mn": 1.9, "V": 2.35, "O": -1.06}, "charges_of_unlike_sites_e": {"O1": -1.11, "O2": -1.03, "O3": -1.04, "O4": -1.07}, "mean_basin_volumes_Å3": {"Mn": 7.8, "V": 6.5, "O": 11.6}}, "ground_state": {"method": "r²SCAN+U", "program": "our DFT code", "energy_above_hull_meV_per_atom": 43, "magnetic_order": "ferromagnetic"}, "notes_on_the_results": {"notes": ["The remaining notes are on the crystal's structure and ground state.", "The crystal's relaxation began in space group Pnc2 with 12 atoms in the primitive cell, and didn't keep that symmetry.", "Another structure of this formula, one from the Materials Project in space group Imma, lies 38 meV per atom below the crystal.", "The gap depends on the magnetic order: on the k-points of the final runs in r²SCAN+U, an order with opposed spins at +17.0 meV per Mn has a gap about 0.5 eV wider than the given order's."]}, "run_times": {"this_property": ["Our DFT code, r²SCAN+U single point with Bader charges (24 atoms, 360 k-points, spin-polarised): 5.0 min on 16 vCPUs (Intel Xeon)."]}}